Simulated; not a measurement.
{"formula": "Ca2AgGa3Ge4", "space_group": "P-4m2", "property": "relaxed structure and formation energy", "method": {"name": "r²SCAN", "program": "dft", "known_error": "On alloys and other crystals with few anions or none in our tests, it missed measured formation enthalpies by 0.05 eV per atom and volumes by 1.5% on average. Its competing phases and elements may have used any of our builds. Put on one zero, their energies agreed within 0.13 meV per atom in nine of ten, but about one magnetic run in fifty ended in another state."}, "notes": ["A learned potential took the relaxation's first steps, and DFT finished it. No distortion of lower symmetry was looked for, except any that an order of spins or orbitals brings, so the crystal may be unstable against one.", "The hull is built from a list of measured and predicted phases of these elements, in the same method. Most of those were relaxed by a learned potential and then loosely by DFT, which in a few left the potential's cell as it was.", "In our tests the cohesive energies of 22 transition metals missed by 0.4 eV per atom on average, and a compound carries its elements' errors in proportion.", "The states at the Fermi level are averaged over about 0.1 eV.", "A label such as Ga1 counts that element's sites, in the structure's order.", "The formation energy is relative to fcc Ca, fcc Ag, α-Ga and diamond Ge.", "Our list of phases has no other structure of this formula, so none was compared."], "structure": {"cell": {"a": 4.532, "c": 10.103}, "sites": [["Ca", "2g", 0, 0.5, 0.2467], ["Ag", "1a", 0, 0, 0], ["Ga", "1b", 0.5, 0.5, 0], ["Ga", "2g", 0, 0.5, 0.6233], ["Ge", "1c", 0.5, 0.5, 0.5], ["Ge", "1d", 0, 0, 0.5], ["Ge", "2g", 0, 0.5, 0.8647]], "relaxed_in": "r²SCAN", "before_relaxation": {"source": "a calculated one from the Alexandria database", "space_group": "P-4m2", "cell": {"a": 4.562, "c": 10.328}, "sites": [["Ca", "2g", 0, 0.5, 0.2435], ["Ag", "1a", 0, 0, 0], ["Ga", "1b", 0.5, 0.5, 0], ["Ga", "2g", 0, 0.5, 0.6269], ["Ge", "1c", 0.5, 0.5, 0.5], ["Ge", "1d", 0, 0, 0.5], ["Ge", "2g", 0, 0.5, 0.8662]]}}, "values": {"formation_energy_eV_per_atom": -0.268, "energy_above_hull_meV_per_atom": 130, "cohesive_energy_eV_per_atom": 3.38, "band_gap_eV": 0.0, "states_at_fermi_level_per_eV_per_atom": 0.27, "unenhanced_sommerfeld_coefficient_mJ_per_K2_per_mol_of_atoms": 0.63, "density_g_per_cm3": 5.5, "volume_Å3_per_atom": 20.75, "magnetic_order": "none", "dimensions_of_bonding": 3, "is_polar": false, "nearest_neighbours_Å": {"Ga–Ge": 2.44, "Ag–Ge": 2.65, "Ca–Ag": 3.37}, "neighbours": {"Ca": "2 Ag at 3.37 Å, 6 Ga (2 at 3.37 and 4 at 3.46 Å) and 8 Ge (4 at 3.40 and 4 at 3.42 Å) [1 more Ge at 3.86 Å]", "Ag": "4 Ge at 2.65 Å, 4 Ga at 3.20 Å and 4 Ca at 3.37 Å", "Ga1": "4 Ge at 2.65 Å, 4 Ag at 3.20 Å and 4 Ca at 3.37 Å", "Ga2": "5 Ge (1 at 2.44 and 4 at 2.59 Å) and 4 Ca at 3.46 Å", "Ge1 and Ge2": "4 Ga at 2.59 Å, 4 Ge at 3.20 Å and 4 Ca at 3.42 Å", "Ge3": "3 Ga (1 at 2.44 and 2 at 2.65 Å), 2 Ag at 2.65 Å and 4 Ca at 3.40 Å [1 more Ca at 3.86 Å]"}, "lowest_mixture_of_other_formulas": [{"formula": "CaGa2Ge3", "space_group": "Cmc2_1", "share_of_atoms": 0.6, "formation_energy_eV_per_atom": -0.354, "structure_is_by_analogy": true}, {"formula": "CaGaGe", "space_group": "P6_3/mmc", "share_of_atoms": 0.3, "formation_energy_eV_per_atom": -0.619, "structure_is_from": "the Materials Project"}, {"formula": "Ag", "share_of_atoms": 0.1}], "energy_above_that_mixture_meV_per_atom": 130}, "notes_on_the_results": {"notes": ["No moments survive from a start with parallel spins.", "Its electrons could fill whole bands, but these overlap the next by at least 1.60 eV."]}, "run_times": {"relaxation_and_ground_state": ["The learned potential PET-MAD, first guess at the structure, which DFT may not use (10 atoms): 12 s on 4 vCPUs (AMD EPYC).", "r²SCAN single point, 4 runs (10 atoms): from 16 s (192 k-points, light settings) to 38 s (432 k-points) on 4 vCPUs (Intel Xeon), summing to 1.8 min.", "r²SCAN relaxation, 2 runs (10 atoms): 10 s (192 k-points, 6 steps) and 12 s (432 k-points, 5 steps) on 16 vCPUs (AMD EPYC).", "r²SCAN single point with band energies (10 atoms, 216 k-points, bands at 121 k-points): 15 s on 16 vCPUs (Intel Xeon).", "Together these used 18 vCPU-minutes."]}}